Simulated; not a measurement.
{"material": "amorphous Al₁O₀.₃₃N₀.₇₈ on 4H-SiC", "family": "amorphous insulators on GaN and silicon carbide", "design": {"channel": "4H-SiC", "host": "Al", "guest": null, "share": 0.4, "nitrogen": 0.7}, "what": "one cell of amorphous Al₁O₀.₃₃N₀.₇₈", "formula": "Al64N50O21", "method": "Quenched from the melt with the learned potential PET-MAD, which also gave the vibrations, and relaxed with its cell in r²SCAN (our DFT code). The gap with vibrations is from one snapshot, so its difference from the gap at rest is noisy. A gap is at Γ. It passes over one filled level for every 20 anions, and up to as many empty ones that are spread over fewer than ten atoms. Our DFT code is version 0.2.0, and VASP is version 6.6.1, in our patched build r10. PET-MAD gives forces in two ways, as the gradient of its energy and by a quicker direct prediction, which needn't agree with it. This cell was quenched with the gradient, and the glasses in the method's own check against measurements with the direct forces. The optical permittivity is from r²SCAN in VASP.", "check_against_measurements": {"summary": "Barriers for holes were compared with 18 photoemission values from three groups, mostly of simple oxides on GaN. A change of insulator within one group's values was 0.63 eV off, against 1.03 eV for predicting no change, but among the metal oxides alone it was hardly better than predicting no change. Barriers for electrons failed the same check (1.6 eV off, no better than no change), and oxynitrides, the interface's own dipole and the other properties are unchecked.", "properties": {"barrier for holes": {"bar": "missed, with an error in a change of 0.63 eV, where 0.5 was allowed and predicting no change gives 1.03", "least_change_taken_as_resolved": "0.65 eV"}}, "failed": {"barrier for electrons": "an error in a change of 1.63 eV, against a bar of 0.50 and 1.60 for predicting no change"}}, "known_limit": "Against 12 measured cases on GaN and SiC, ten of this method's conduction edges were within about 0.8 eV, as often high as low. MgO's was about 3 eV too low, and that of an oxide of Al and Ti 1.5 eV too high. So a change in the barrier for electrons between insulators was no better than predicting none.", "caveats": ["By our own rule, a cell is partly crystallised if its cations' strongest Bragg peak is over half a perfect crystal's. Glassy ones have 0.15 to 0.4 of it, and some lie between.", "The hybrid's gaps of these glasses can miss those of real films by about 2 eV either way. Silica's is 9.9 eV against a measured 8.9 (Afanas'ev and Stesmans, 2000), and MgO's barriers on GaN are 2.3 eV for holes and 0.1 for electrons, against a measured 1.2 and 2.8 (Supardan and colleagues, 2019)."], "quench_ps": 13.8, "partly_crystallised": false, "density_g_cm3": 3.095, "optical_permittivity_zz": 3.993, "gap_ev": {"r2scan": 2.835, "hse06": 3.615, "dielectric_dependent_pbe0": 4.352, "dielectric_dependent_pbe0_with_vibrations": 4.161}, "cations": {"Al": {"anions_around": 4.109, "median_bond_angstrom": 1.881}}, "largest_force_left_ev_angstrom": 0.04, "structure_from_learned_potential": {"lattice_angstrom": [[11.41, 0.0, 0.0], [0.0, 11.41, 0.0], [0.0, 0.0, 11.41]], "sites_fractional": [["Al", 0.8484, 0.1438, 0.4211], ["Al", 0.8255, 0.5576, 0.184], ["Al", 0.1767, 0.6316, 0.1099], ["N", 0.8287, 0.8277, 0.3918], ["Al", 0.8489, 0.8057, 0.7399], ["Al", 0.9816, 0.6608, 0.6017], ["Al", 0.307, 0.9994, 0.2957], ["Al", 0.6784, 0.6648, 0.9572], ["O", 0.8275, 0.2975, 0.0492], ["N", 0.0619, 0.3223, 0.1127], ["Al", 0.0699, 0.8855, 0.7311], ["Al", 0.3216, 0.4413, 0.041], ["Al", 0.1113, 0.5695, 0.3898], ["N", 0.3416, 0.5968, 0.0982], ["N", 0.7637, 0.4298, 0.7264], ["Al", 0.8462, 0.4611, 0.4205], ["Al", 0.0552, 0.783, 0.2486], ["N", 0.5406, 0.5814, 0.9017], ["Al", 0.6305, 0.0755, 0.9536], ["Al", 0.8986, 0.0222, 0.1806], ["N", 0.8582, 0.1671, 0.2572], ["O", 0.965, 0.8054, 0.969], ["N", 0.8503, 0.4188, 0.2614], ["N", 0.3697, 0.4828, 0.6963], ["O", 0.6047, 0.4601, 0.1236], ["Al", 0.481, 0.6021, 0.7531], ["Al", 0.4497, 0.364, 0.6038], ["N", 0.4599, 0.7875, 0.7492], ["O", 0.9898, 0.1756, 0.8708], ["N", 0.7759, 0.1922, 0.7198], ["Al", 0.1427, 0.6022, 0.8419], ["Al", 0.3329, 0.3666, 0.8172], ["N", 0.4929, 0.2737, 0.7297], ["Al", 0.5696, 0.5407, 0.4738], ["O", 0.1791, 0.5593, 0.2506], ["N", 0.9443, 0.6792, 0.1926], ["N", 0.5696, 0.6169, 0.6219], ["Al", 0.558, 0.1098, 0.2331], ["Al", 0.0614, 0.2905, 0.7911], ["N", 0.1081, 0.578, 0.6832], ["N", 0.9889, 0.0745, 0.4717], ["N", 0.0731, 0.5914, 0.9953], ["Al", 0.9738, 0.3099, 0.2542], ["Al", 0.2468, 0.0401, 0.5769], ["O", 0.1227, 0.7304, 0.3818], ["Al", 0.9622, 0.2199, 0.0239], ["Al", 0.907, 0.925, 0.5057], ["O", 0.9726, 0.391, 0.8848], ["O", 0.1605, 0.9906, 0.9537], ["Al", 0.5585, 0.4327, 0.9785], ["Al", 0.7257, 0.5628, 0.6434], ["N", 0.5367, 0.1408, 0.0746], ["N", 0.486, 0.5298, 0.3281], ["N", 0.3553, 0.8281, 0.2903], ["Al", 0.3379, 0.5333, 0.2535], ["Al", 0.752, 0.2955, 0.1964], ["Al", 0.0557, 0.2155, 0.51], ["N", 0.2196, 0.9586, 0.4374], ["Al", 0.4689, 0.357, 0.3044], ["Al", 0.4947, 0.8903, 0.3404], ["Al", 0.8389, 0.9022, 0.9498], ["O", 0.3208, 0.9855, 0.1261], ["Al", 0.1972, 0.2727, 0.2], ["O", 0.2557, 0.1947, 0.0674], ["O", 0.8433, 0.6599, 0.6819], ["N", 0.2048, 0.9764, 0.7181], ["Al", 0.1722, 0.0631, 0.0911], ["N", 0.3805, 0.0856, 0.8845], ["N", 0.8165, 0.2997, 0.4801], ["Al", 0.4047, 0.2022, 0.0069], ["O", 0.397, 0.0726, 0.6049], ["N", 0.3556, 0.8168, 0.9731], ["Al", 0.8469, 0.3166, 0.6422], ["Al", 0.8135, 0.4184, 0.9201], ["N", 0.1572, 0.7915, 0.1242], ["Al", 0.4852, 0.7554, 0.5842], ["Al", 0.2407, 0.3228, 0.4444], ["N", 0.3288, 0.373, 0.2092], ["N", 0.808, 0.5675, 0.0076], ["N", 0.218, 0.4536, 0.9051], ["Al", 0.0796, 0.4325, 0.9922], ["N", 0.9768, 0.5421, 0.48], ["N", 0.208, 0.4756, 0.4887], ["N", 0.5824, 0.8143, 0.4588], ["N", 0.5801, 0.7182, 0.0893], ["Al", 0.6533, 0.3098, 0.7632], ["Al", 0.26, 0.7984, 0.4271], ["N", 0.7207, 0.6576, 0.2599], ["O", 0.0079, 0.0827, 0.0864], ["N", 0.3988, 0.2993, 0.4515], ["N", 0.6115, 0.2646, 0.2917], ["O", 0.1805, 0.0959, 0.2505], ["Al", 0.4653, 0.1136, 0.7445], ["Al", 0.5849, 0.5952, 0.2019], ["N", 0.4217, 0.3532, 0.958], ["N", 0.8062, 0.8979, 0.1171], ["Al", 0.6398, 0.872, 0.1159], ["Al", 0.8665, 0.0951, 0.8146], ["Al", 0.0722, 0.456, 0.5835], ["Al", 0.4483, 0.6835, 0.0007], ["N", 0.9202, 0.9439, 0.7968], ["O", 0.5827, 0.3969, 0.5287], ["Al", 0.5881, 0.8739, 0.8249], ["Al", 0.7226, 0.705, 0.4144], ["Al", 0.8248, 0.7824, 0.2334], ["O", 0.2046, 0.191, 0.5408], ["N", 0.6021, 0.0264, 0.7617], ["N", 0.5737, 0.9293, 0.9801], ["Al", 0.3094, 0.8316, 0.8049], ["N", 0.622, 0.9535, 0.2593], ["Al", 0.6971, 0.9254, 0.406], ["N", 0.331, 0.7135, 0.5419], ["Al", 0.0927, 0.0239, 0.3634], ["Al", 0.4201, 0.9693, 0.9942], ["N", 0.4425, 0.0609, 0.3446], ["Al", 0.6866, 0.0865, 0.6339], ["Al", 0.2252, 0.083, 0.8383], ["O", 0.668, 0.3485, 0.9125], ["N", 0.0982, 0.2933, 0.3594], ["Al", 0.9393, 0.6663, 0.0282], ["N", 0.1589, 0.769, 0.8264], ["N", 0.7332, 0.7937, 0.8597], ["Al", 0.2681, 0.577, 0.6033], ["O", 0.7863, 0.0634, 0.9466], ["Al", 0.4501, 0.1461, 0.4777], ["N", 0.7326, 0.5602, 0.4778], ["Al", 0.3113, 0.8242, 0.1347], ["Al", 0.1198, 0.837, 0.9696], ["N", 0.0131, 0.3145, 0.6376], ["N", 0.7692, 0.023, 0.5091], ["N", 0.9782, 0.8226, 0.61], ["O", 0.5962, 0.1649, 0.5285], ["O", 0.0071, 0.933, 0.2679], ["O", 0.2109, 0.2403, 0.8009], ["Al", 0.656, 0.2848, 0.4503]]}, "structure_after_r2scan": {"lattice_angstrom": [[11.602, -0.036, -0.172], [-0.036, 11.35, 0.108], [-0.172, 0.108, 11.261]], "sites_fractional": [["Al", 0.847, 0.1446, 0.4213], ["Al", 0.8292, 0.5588, 0.1827], ["Al", 0.1812, 0.6342, 0.1079], ["N", 0.826, 0.8286, 0.3946], ["Al", 0.85, 0.8059, 0.7391], ["Al", 0.981, 0.6606, 0.5997], ["Al", 0.3067, 0.0014, 0.2944], ["Al", 0.6788, 0.6644, 0.9588], ["O", 0.8278, 0.3007, 0.0465], ["N", 0.0596, 0.3224, 0.1141], ["Al", 0.0703, 0.8868, 0.7299], ["Al", 0.3207, 0.4405, 0.0434], ["Al", 0.1091, 0.5697, 0.386], ["N", 0.3413, 0.5975, 0.0959], ["N", 0.7685, 0.4278, 0.7315], ["Al", 0.8437, 0.4619, 0.4206], ["Al", 0.059, 0.7851, 0.246], ["N", 0.5403, 0.5817, 0.9051], ["Al", 0.6326, 0.0716, 0.9469], ["Al", 0.8975, 0.0231, 0.1797], ["N", 0.8555, 0.1675, 0.2554], ["O", 0.9632, 0.8076, 0.9691], ["N", 0.8507, 0.4187, 0.2612], ["N", 0.369, 0.4798, 0.6971], ["O", 0.6183, 0.4528, 0.1245], ["Al", 0.4799, 0.5997, 0.7542], ["Al", 0.4504, 0.3616, 0.6061], ["N", 0.4574, 0.7853, 0.7495], ["O", 0.9877, 0.1781, 0.872], ["N", 0.7747, 0.1918, 0.7209], ["Al", 0.1408, 0.6042, 0.8425], ["Al", 0.3214, 0.372, 0.82], ["N", 0.5021, 0.2695, 0.7288], ["Al", 0.5718, 0.5381, 0.4754], ["O", 0.1843, 0.5612, 0.2511], ["N", 0.9476, 0.6796, 0.1947], ["N", 0.5706, 0.613, 0.6251], ["Al", 0.5571, 0.1094, 0.2316], ["Al", 0.0596, 0.2935, 0.7939], ["N", 0.1087, 0.5791, 0.6821], ["N", 0.9888, 0.0739, 0.4711], ["N", 0.0724, 0.5936, 0.9958], ["Al", 0.9708, 0.3082, 0.2538], ["Al", 0.2485, 0.0393, 0.5756], ["O", 0.1254, 0.7302, 0.3815], ["Al", 0.9588, 0.2223, 0.0238], ["Al", 0.9069, 0.9264, 0.5063], ["O", 0.972, 0.3936, 0.8841], ["O", 0.1559, 0.9949, 0.9497], ["Al", 0.5585, 0.4308, 0.978], ["Al", 0.7271, 0.5624, 0.648], ["N", 0.5303, 0.1312, 0.0681], ["N", 0.4902, 0.5273, 0.3253], ["N", 0.3554, 0.8302, 0.291], ["Al", 0.3405, 0.5351, 0.2536], ["Al", 0.7451, 0.3057, 0.1912], ["Al", 0.0563, 0.2146, 0.512], ["N", 0.2212, 0.9593, 0.4348], ["Al", 0.4652, 0.354, 0.3077], ["Al", 0.4947, 0.8921, 0.3407], ["Al", 0.8364, 0.9011, 0.9499], ["O", 0.3173, 0.9907, 0.1249], ["Al", 0.195, 0.2721, 0.1995], ["O", 0.2533, 0.2002, 0.0626], ["O", 0.8457, 0.6599, 0.6819], ["N", 0.2053, 0.9752, 0.7168], ["Al", 0.1707, 0.0677, 0.087], ["N", 0.379, 0.0858, 0.8812], ["N", 0.8126, 0.2995, 0.4802], ["Al", 0.4007, 0.2026, 0.0027], ["O", 0.397, 0.0692, 0.6043], ["N", 0.3618, 0.8219, 0.9768], ["Al", 0.8469, 0.3159, 0.6434], ["Al", 0.8126, 0.4201, 0.9165], ["N", 0.1587, 0.7943, 0.1226], ["Al", 0.4856, 0.7521, 0.5835], ["Al", 0.238, 0.3221, 0.4469], ["N", 0.3265, 0.3733, 0.2106], ["N", 0.8106, 0.5695, 0.0067], ["N", 0.2134, 0.4556, 0.9081], ["Al", 0.0775, 0.4345, 0.9941], ["N", 0.9756, 0.5441, 0.4761], ["N", 0.2035, 0.4741, 0.4896], ["N", 0.5841, 0.8124, 0.4603], ["N", 0.5845, 0.7142, 0.0916], ["Al", 0.6562, 0.307, 0.7636], ["Al", 0.2619, 0.7982, 0.4257], ["N", 0.7284, 0.6537, 0.2614], ["O", 0.0066, 0.0837, 0.0873], ["N", 0.3943, 0.2969, 0.4533], ["N", 0.6084, 0.2641, 0.2899], ["O", 0.1808, 0.1004, 0.2487], ["Al", 0.4666, 0.1126, 0.7445], ["Al", 0.5932, 0.5885, 0.2035], ["N", 0.419, 0.3564, 0.9578], ["N", 0.8062, 0.8954, 0.119], ["Al", 0.6424, 0.8696, 0.1184], ["Al", 0.8678, 0.095, 0.8156], ["Al", 0.0706, 0.4562, 0.5823], ["Al", 0.4507, 0.6855, 0.0039], ["N", 0.919, 0.9451, 0.7936], ["O", 0.5805, 0.392, 0.5277], ["Al", 0.5874, 0.8709, 0.8239], ["Al", 0.7229, 0.704, 0.4156], ["Al", 0.8307, 0.7802, 0.2378], ["O", 0.2033, 0.1905, 0.5457], ["N", 0.6023, 0.0267, 0.7641], ["N", 0.5768, 0.9253, 0.9789], ["Al", 0.3104, 0.8343, 0.809], ["N", 0.6199, 0.9535, 0.2584], ["Al", 0.697, 0.9252, 0.4071], ["N", 0.3344, 0.709, 0.5393], ["Al", 0.093, 0.0272, 0.3631], ["Al", 0.4293, 0.976, 0.9994], ["N", 0.4434, 0.0609, 0.3425], ["Al", 0.6865, 0.0845, 0.6348], ["Al", 0.2261, 0.0843, 0.8346], ["O", 0.6658, 0.3512, 0.9124], ["N", 0.0962, 0.2906, 0.3606], ["Al", 0.9414, 0.6664, 0.0283], ["N", 0.1602, 0.7706, 0.8301], ["N", 0.7332, 0.7929, 0.8564], ["Al", 0.2662, 0.576, 0.603], ["O", 0.7869, 0.0616, 0.9465], ["Al", 0.4503, 0.144, 0.4775], ["N", 0.7317, 0.5574, 0.4815], ["Al", 0.3108, 0.83, 0.1327], ["Al", 0.1144, 0.8413, 0.9681], ["N", 0.0108, 0.3134, 0.6371], ["N", 0.7712, 0.0222, 0.5127], ["N", 0.9789, 0.8221, 0.6106], ["O", 0.596, 0.1595, 0.5251], ["O", 0.0079, 0.9325, 0.2689], ["O", 0.2075, 0.2436, 0.8013], ["Al", 0.655, 0.2827, 0.4501]]}, "run_times": ["r²SCAN and HSE06 on the channel's crystal in our DFT code (8 atoms): 8 s on 16 vCPUs (Intel Xeon).", "melt and quench of the insulator on the channel with PET-MAD, 10 runs (310 atoms): 708 to 1,739 s each on 16 vCPUs (AMD EPYC, Intel Xeon).", "r²SCAN relaxation of the stack in our DFT code, 10 runs (406 atoms): 131 to 366 s each on 16 vCPUs (AMD EPYC, Intel Xeon).", "melt, quench and vibrations of the glass with PET-MAD, on its energy's gradient, 6 runs (135 atoms): 4,483 to 4,625 s each on 4 vCPUs (AMD EPYC).", "r²SCAN relaxation of the glass in our DFT code, 6 runs (135 atoms): 66 to 176 s each on 16 vCPUs (AMD EPYC).", "levels of the glass in our DFT code, once with HSE06 and twice with dielectric-dependent PBE0, 6 runs (135 atoms): 134 to 224 s each on 16 vCPUs (AMD EPYC, Intel Xeon)."]}